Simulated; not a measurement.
{"formula": "ScAuIn", "space_group": "P6_3/mmc", "property": "Bader charges", "method": {"name": "r²SCAN, with Bader's analysis of the density", "program": "our DFT code", "known_error": "In our tests on over 100 crystals, our DFT code's and VASP's mean charges of an element differed by 0.01 e in the median, and by about 0.3 e at most, in perchlorates, where our DFT code's match a calculation with all the electrons."}, "notes": ["A Bader charge is not an oxidation state: in a salt it's usually smaller, and in an alloy it also counts how the atoms share the space.", "Our own script averages the atoms' charges, and gives any maximum of the density on a bond between two like atoms of a non-metal or metalloid to those atoms.", "Electrons between the atoms, as in an electride, count as an atom's unless the density has a maximum there.", "The values leave out spin–orbit coupling."], "caution": "The crystal's structure or ground state is in some doubt; see the notes after the results.", "values": {"mean_charges_e": {"Sc": 1.58, "Au": -1.51, "In": -0.07}, "mean_basin_volumes_Å3": {"Sc": 11.3, "Au": 27.3, "In": 21.9}}, "structure": {"cell": {"a": 4.81, "c": 6.038}, "sites": [["Sc", "2c", "1/3", "2/3", 0.25], ["Au", "2d", "1/3", "2/3", 0.75], ["In", "2a", 0, 0, 0]], "relaxed_in": "r²SCAN", "starting_structure": "a calculated one from the Alexandria database"}, "ground_state": {"method": "r²SCAN", "program": "our DFT code", "energy_above_hull_meV_per_atom": 55, "magnetic_order": "none"}, "notes_on_the_results": {"notes": ["The remaining notes are on the crystal's structure and ground state.", "The crystal lies 55 meV per atom above another structure of this formula, one built by analogy with a form of ScAuAl, in space group P-62c."]}, "run_times": {"this_property": ["Our DFT code, r²SCAN single point with Bader charges (6 atoms, 800 k-points): 8 s on 4 vCPUs (AMD EPYC)."]}}